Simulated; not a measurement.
{"material": "TiN(001) on LiF(110) (rock salt structure)", "family": "metal films on oxides and halides", "design": {"metal": "TiN(001)", "substrate": "LiF(110)"}, "interface": "TiN(001) on LiF(110) (rock salt structure)", "metal_structure": "rock salt", "model": "A clean film on a clean face, at 0 K. It is strained to a common cell with at least six of its atoms to a layer, and never to a smaller one or a multiple of that, even where the two lattices match, so it usually meets the face at many different sites. The work of adhesion is the work to part them, or twice the metal's surface energy if that is less. The contact angle follows from it by the Young–Dupré equation.", "method": "r²SCAN+rVV10 with PAW at 450 eV, in the DFT code. The learned potential PET-MAD searched for the face's reconstruction and the film's placing, and DFT relaxed the lowest that it found, with the ceramic's lower half held and the film's outer layers rigid. There is no dipole correction. Each material's crystal and surface energy, and an insulator's band edges, were calculated once beforehand, and aren't among this design's timed runs.", "check_against_measurements": {"summary": "The work of adhesion was compared with published wetting, mostly read at second hand (Harding 1970, Ogino 1973, Li 1992, Gladkikh 2015, and others). Nearly all is of liquid drops, whose works were divided by 0.78, the median ratio of the liquids' measured tensions to the calculated surface energies. On 46 pairs, changes were 0.73 J/m² off, against 0.84 for predicting none, but changes of substrate alone were no better than predicting none, and Fe, Co and Ni on silica came out about 1 J/m² too low. So the least change is supported only for a change of metal. A single contact angle, fitted to all pairs, does better, at 0.60. Pairs that reacted in the laboratory were left out, though some are allowed here, such as Ti on MgO. The angle was not scored, and the height and the barrier are unchecked. Three pairs that were found later, on Y₂O₃ and BaTiO₃, were missed by 0.4 to 0.6 J/m², and leave those figures nearly as they are. Only 16 of the listed crystals were compared, so the rest are unchecked, as are films of Sb, Bi and compounds.", "properties": {"work of adhesion": {"bar": "missed, with an error in a change of 0.73 J/m² where at most 0.45 was allowed, and 73% of signs right where 80% were needed", "least_change_taken_as_resolved": "0.8 J/m²"}}, "failed": {"a work of adhesion's change between two substrates": "an error in a change of 0.68 J/m², against a bar of 0.45 and 0.60 for predicting no change"}}, "warnings": ["The film is perfectly ordered, and none of its elements is let gather at a face. Its contact angle is only formal."], "work_of_adhesion_J_per_m2": 0.6, "work_to_part_J_per_m2": 0.6, "work_to_part_before_sides_relax_J_per_m2": 0.96, "work_to_part_by_PET_MAD_J_per_m2": 0.51, "given_back_as_sides_relax_J_per_m2": {"film": 0.1, "ceramic": 0.25}, "contact_angle_degrees": 131, "metal_surface_energy_J_per_m2": 1.78, "ceramic_surface_energy_mean_of_both_faces_J_per_m2": 1.05, "first_layer_above_highest_ceramic_atom_angstrom": 2.11, "first_layer_to_nearest_ceramic_atom": {"N–F": {"least_angstrom": 2.71, "mean_angstrom": 2.85, "film_atoms": 6, "film_atoms_near_the_least": 5, "near_means_within_angstrom": 0.35}, "N–Li": {"least_angstrom": 2.18, "mean_angstrom": 2.67, "film_atoms": 6, "film_atoms_near_the_least": 3, "near_means_within_angstrom": 0.35}, "Ti–F": {"least_angstrom": 2.17, "mean_angstrom": 2.7, "film_atoms": 6, "film_atoms_near_the_least": 3, "near_means_within_angstrom": 0.35}, "Ti–Li": {"least_angstrom": 2.81, "mean_angstrom": 2.95, "film_atoms": 6, "film_atoms_near_the_least": 6, "near_means_within_angstrom": 0.35}}, "in_the_top_angstrom_of_a_cell_of_the_bare_face": "1 F and 1 Li", "area_angstrom2": 55.8, "film_principal_strains": [0.0514, -0.0088], "angle_as_laid_between_film_shortest_in_plane_bond_and_face_shortest_repeat_degrees": 17.4, "k_mesh": [4, 3, 1], "electron_barrier_with_HSE06_edges_eV": 4.66, "ceramic_HSE06_gap_on_its_mesh_eV": 11.8, "barrier_range_over_the_middle_atoms_eV": 0.35, "barrier_definition": "The bulk's HSE06 conduction edge, lined up on the electrostatic potential at the slab's middle atoms, less the slab's r²SCAN+rVV10 Fermi level. The range is the span of those atoms' line-ups. That span is between single sites of a thin, relaxed slab, and isn't the mean's error. In 173 test designs the innermost atoms alone moved the mean by at most about 0.25 eV.", "bulk_HSE06_and_r2SCAN_edges_seconds_on_16_CPUs": 9, "structure_relaxed_by_PET_MAD": {"cell_angstrom": [[-5.619, 3.973, 0.0], [-2.81, -7.946, 0.0], [0.0, 0.0, 26.767]], "elements": ["F", "F", "F", "F", "F", "Li", "Li", "Li", "Li", "Li", "F", "F", "F", "F", "F", "Li", "Li", "Li", "Li", "Li", "F", "F", "F", "F", "F", "Li", "Li", "Li", "Li", "Li", "F", "F", "F", "F", "F", "Li", "Li", "Li", "Li", "Li", "F", "F", "F", "F", "F", "Li", "Li", "Li", "Li", "Li", "F", "F", "F", "F", "F", "Li", "Li", "Li", "Li", "Li", "Ti", "Ti", "Ti", "Ti", "Ti", "Ti", "N", "N", "N", "N", "N", "N", "Ti", "Ti", "Ti", "Ti", "Ti", "Ti", "N", "N", "N", "N", "N", "N", "Ti", "Ti", "Ti", "Ti", "Ti", "Ti", "N", "N", "N", "N", "N", "N", "Ti", "Ti", "Ti", "Ti", "Ti", "Ti", "N", "N", "N", "N", "N", "N"], "positions_angstrom": [[-5.622, -1.986, 5.5], [-5.622, 1.988, 5.5], [-2.813, -1.986, 5.5], [-2.813, 1.988, 5.5], [-2.813, -5.959, 5.5], [-5.62, -3.98, 5.62], [-5.62, -0.006, 5.62], [-2.81, -3.98, 5.62], [-2.81, -0.006, 5.62], [-5.62, 3.967, 5.62], [-4.217, -3.972, 6.854], [-4.217, 0.001, 6.854], [-1.407, -3.972, 6.854], [-1.407, 0.001, 6.854], [-7.026, -3.972, 6.854], [-4.218, -1.989, 6.802], [-4.218, 1.984, 6.802], [-1.409, -1.989, 6.802], [-4.218, -5.962, 6.802], [-7.028, -1.989, 6.802], [-5.619, -1.987, 8.314], [-5.619, 1.987, 8.314], [-2.81, -1.987, 8.314], [-2.81, 1.987, 8.314], [-2.81, -5.96, 8.314], [-5.619, -3.973, 8.314], [-5.619, -0.0, 8.314], [-2.81, -3.973, 8.314], [-2.81, -0.0, 8.314], [0.0, 0.0, 8.314], [-4.216, -3.948, 9.803], [-4.219, -0.031, 9.717], [-1.406, -3.994, 9.801], [-1.425, 0.004, 9.687], [-7.002, -3.944, 9.755], [-4.186, -2.005, 9.673], [-4.207, 2.001, 9.617], [-1.398, -2.002, 9.631], [-4.211, -5.933, 9.652], [-7.067, -1.98, 9.66], [-5.571, -1.988, 11.463], [-5.634, 2.015, 11.036], [-2.885, -2.087, 11.27], [-2.774, 2.093, 11.115], [-2.77, -6.008, 11.132], [-5.644, -3.906, 11.144], [-5.597, 0.051, 11.148], [-2.848, -4.048, 11.252], [-2.812, 0.035, 11.036], [-0.041, 0.003, 11.1], [-3.891, -4.681, 12.955], [-4.124, 0.337, 12.372], [-1.191, -3.861, 12.761], [-1.492, -0.196, 12.364], [-7.256, -3.94, 12.675], [-4.128, -1.434, 12.526], [-4.263, 2.156, 12.251], [-1.334, -2.015, 12.35], [-4.281, -6.342, 12.406], [-7.115, -1.924, 12.633], [-5.094, -2.466, 15.148], [-9.374, -1.076, 14.977], [-7.831, -3.819, 14.975], [-6.5, -6.477, 15.11], [-10.711, -5.068, 15.109], [-6.532, 0.19, 14.955], [-8.623, 0.907, 14.962], [-7.188, -1.816, 14.863], [-5.805, -4.453, 14.992], [-10.039, -3.086, 14.929], [-8.607, -5.774, 14.863], [-4.388, -0.511, 14.94], [-4.45, -0.455, 17.073], [-8.566, 0.833, 17.066], [-7.245, -1.782, 17.032], [-5.82, -4.458, 17.082], [-9.967, -3.097, 17.054], [-8.611, -5.776, 17.037], [-5.106, -2.459, 17.076], [-9.319, -1.119, 17.031], [-7.901, -3.785, 17.011], [-6.502, -6.441, 17.063], [-10.715, -5.094, 17.058], [-6.51, 0.191, 17.014], [-5.099, -2.455, 19.154], [-9.313, -1.13, 19.154], [-7.908, -3.779, 19.154], [-6.503, -6.428, 19.154], [-10.718, -5.103, 19.154], [-6.503, 0.194, 19.154], [-8.61, 0.856, 19.154], [-7.206, -1.792, 19.154], [-5.801, -4.441, 19.154], [-10.015, -3.117, 19.154], [-8.61, -5.766, 19.154], [-4.396, -0.468, 19.154], [-4.396, -0.468, 21.267], [-8.61, 0.856, 21.267], [-7.206, -1.792, 21.267], [-5.801, -4.441, 21.267], [-10.015, -3.117, 21.267], [-8.61, -5.766, 21.267], [-5.099, -2.455, 21.267], [-9.313, -1.13, 21.267], [-7.908, -3.779, 21.267], [-6.503, -6.428, 21.267], [-10.718, -5.103, 21.267], [-6.503, 0.194, 21.267]]}, "structure_relaxed_by_DFT": {"cell_angstrom": [[-5.619, 3.973, 0.0], [-2.81, -7.946, 0.0], [0.0, 0.0, 26.767]], "elements": ["F", "F", "F", "F", "F", "Li", "Li", "Li", "Li", "Li", "F", "F", "F", "F", "F", "Li", "Li", "Li", "Li", "Li", "F", "F", "F", "F", "F", "Li", "Li", "Li", "Li", "Li", "F", "F", "F", "F", "F", "Li", "Li", "Li", "Li", "Li", "F", "F", "F", "F", "F", "Li", "Li", "Li", "Li", "Li", "F", "F", "F", "F", "F", "Li", "Li", "Li", "Li", "Li", "Ti", "Ti", "Ti", "Ti", "Ti", "Ti", "N", "N", "N", "N", "N", "N", "Ti", "Ti", "Ti", "Ti", "Ti", "Ti", "N", "N", "N", "N", "N", "N", "Ti", "Ti", "Ti", "Ti", "Ti", "Ti", "N", "N", "N", "N", "N", "N", "Ti", "Ti", "Ti", "Ti", "Ti", "Ti", "N", "N", "N", "N", "N", "N"], "positions_angstrom": [[-5.622, -1.986, 5.5], [-5.622, 1.988, 5.5], [-2.813, -1.986, 5.5], [-2.813, 1.988, 5.5], [-2.813, -5.959, 5.5], [-5.62, -3.98, 5.62], [-5.62, -0.006, 5.62], [-2.81, -3.98, 5.62], [-2.81, -0.006, 5.62], [-5.62, 3.967, 5.62], [-4.217, -3.972, 6.854], [-4.217, 0.001, 6.854], [-1.407, -3.972, 6.854], [-1.407, 0.001, 6.854], [-7.026, -3.972, 6.854], [-4.218, -1.989, 6.802], [-4.218, 1.984, 6.802], [-1.409, -1.989, 6.802], [-4.218, -5.962, 6.802], [-7.028, -1.989, 6.802], [-5.619, -1.987, 8.314], [-5.619, 1.987, 8.314], [-2.81, -1.987, 8.314], [-2.81, 1.987, 8.314], [-2.81, -5.96, 8.314], [-5.619, -3.973, 8.314], [-5.619, 0.0, 8.314], [-2.81, -3.973, 8.314], [-2.81, 0.0, 8.314], [0.0, 0.0, 8.314], [-4.212, -3.958, 9.756], [-4.206, -0.031, 9.661], [-1.387, -3.991, 9.726], [-1.414, 0.004, 9.639], [-6.996, -3.956, 9.702], [-4.207, -2.022, 9.742], [-4.197, 2.002, 9.645], [-1.417, -2.008, 9.676], [-4.193, -5.92, 9.703], [-7.037, -1.986, 9.71], [-5.538, -1.978, 11.344], [-5.624, 2.007, 11.005], [-2.861, -2.069, 11.225], [-2.777, 2.046, 11.066], [-2.759, -6.004, 11.105], [-5.605, -3.954, 11.262], [-5.6, 0.044, 11.129], [-2.845, -4.045, 11.356], [-2.796, 0.03, 11.018], [-0.011, 0.012, 11.081], [-4.024, -4.582, 12.797], [-4.122, 0.321, 12.306], [-1.226, -3.901, 12.614], [-1.456, -0.202, 12.291], [-7.156, -3.94, 12.503], [-4.119, -1.448, 12.547], [-4.265, 2.145, 12.25], [-1.289, -2.023, 12.395], [-4.306, -6.357, 12.488], [-7.081, -1.938, 12.61], [-5.1, -2.46, 15.063], [-9.412, -1.058, 14.91], [-7.828, -3.82, 14.915], [-6.528, -6.481, 15.025], [-10.728, -5.054, 15.023], [-6.548, 0.192, 14.888], [-8.628, 0.913, 14.877], [-7.205, -1.818, 14.779], [-5.828, -4.444, 14.925], [-10.069, -3.07, 14.837], [-8.628, -5.768, 14.751], [-4.401, -0.514, 14.867], [-4.472, -0.437, 16.995], [-8.558, 0.821, 16.985], [-7.272, -1.765, 16.948], [-5.827, -4.46, 17.007], [-9.984, -3.081, 16.975], [-8.625, -5.774, 16.954], [-5.118, -2.45, 16.98], [-9.338, -1.112, 16.951], [-7.916, -3.778, 16.931], [-6.515, -6.434, 16.977], [-10.73, -5.091, 16.966], [-6.52, 0.195, 16.94], [-5.114, -2.449, 19.064], [-9.328, -1.125, 19.064], [-7.923, -3.774, 19.064], [-6.518, -6.423, 19.064], [-10.733, -5.098, 19.064], [-6.518, 0.2, 19.064], [-8.626, 0.862, 19.064], [-7.221, -1.787, 19.064], [-5.816, -4.436, 19.064], [-10.03, -3.112, 19.064], [-8.626, -5.76, 19.064], [-4.411, -0.463, 19.064], [-4.411, -0.463, 21.176], [-8.626, 0.862, 21.176], [-7.221, -1.787, 21.176], [-5.816, -4.436, 21.176], [-10.03, -3.112, 21.176], [-8.626, -5.76, 21.176], [-5.114, -2.449, 21.176], [-9.328, -1.125, 21.176], [-7.923, -3.774, 21.176], [-6.518, -6.423, 21.176], [-10.733, -5.098, 21.176], [-6.518, 0.2, 21.176]]}, "notes_on_the_results": {"warnings": ["The ceramic's top, from which the height is taken, is at its highest F, and 0.33 Å above the bare face's. Of the atoms in its outer 1 Å, 2 of 5 F have risen by 0.15 to 0.33 Å, 3 of 5 Li have risen by 0.14 to 0.26 Å, 2 of 5 F have sunk by 0.16 to 0.18 Å and 1 of 5 Li has sunk by 0.10 Å. The rest have kept their heights within 0.1 Å."]}, "run_times": ["search of a film's placings with PET-MAD (108 atoms): 71 s on 16 vCPUs (Intel Xeon).", "r²SCAN+rVV10 relaxation of a slab, 5 runs (48 to 108 atoms): 42 to 315 s each on 16 vCPUs (AMD EPYC).", "r²SCAN+rVV10 levels of a slab (108 atoms): 46 s on 16 vCPUs (AMD EPYC)."]}